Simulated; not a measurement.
{"formula": "MoSi2", "space_group": "P6_222", "property": "electronic permittivity and Born charges", "method": {"name": "HSE06 perturbation theory, with the ions held, on the structure from r²SCAN", "program": "dft", "known_error": "In our tests of HSE06 on 19 crystals without moments, the electronic permittivity was typically 2% from the measured one, and at worst 35% too low."}, "notes": ["The indices and the reflectance, at normal incidence, hold well below the gap and above the vibrations, and the polarisability is by Clausius and Mossotti's relation. A single permittivity is a mean over directions, and the single index and the reflectance follow from the mean electronic permittivity. The principal indices are listed lowest first, and the birefringence is their spread.", "Tensors have x along a and y in the plane of a and b, and a Born tensor is that of the atom at its site's listed position, with a row for each direction of the field.", "The structure's stability wasn't tested in HSE06.", "The remaining notes are on the crystal's structure and ground state.", "A real form can lie above another if it is made at high pressure or temperature. DFT can also misrank two forms, as r²SCAN puts rutile above anatase, and hcp Co above bcc.", "In an intermetallic compound, boride, carbide or silicide of a transition metal, the gap in r²SCAN can be too wide as well as too narrow."], "caution": "Some of these results are doubtful; see the notes after them.", "values": {"electronic_permittivity": 23.1, "refractive_index": 4.81, "principal_refractive_indices": [4.622, 4.901, 4.901], "birefringence": 0.279, "reflectance_below_the_gap": 0.43, "electronic_polarisability_Å3_per_formula_unit": 8.39, "electronic_permittivity_tensor": [[24.0, 0, 0], [0, 24.0, 0], [0, 0, 21.4]], "born_charges_e": [{"site": "Mo", "mean": -8.0, "tensor": [[-7.6, 0, 0], [0, -8.47, 0], [0, 0, -7.94]]}, {"site": "Si", "mean": 4.0, "tensor": [[4.16, 0, 0.71], [0, 3.88, 0], [1.06, 0, 3.97]]}]}, "measured": ["Measured on MoSi2 (C11b, I4/mmm): refractive index 3.684 (single crystal, at 400 nm, in the basal plane, ellipsometry).", "Measured on MoSi2 (C11b, I4/mmm): refractive index 5.212 (single crystal, at 1239.8 nm, along c, ellipsometry).", "Measured on MoSi2 (C11b, I4/mmm): refractive index 4.778 (single crystal, at 1239.8 nm, in the basal plane, ellipsometry)."], "structure": {"cell": {"a": 4.584, "c": 6.577}, "sites": [["Mo", "3c", 0.5, 0, 0], ["Si", "6i", 0.1639, 0.3278, 0]], "relaxed_in": "r²SCAN", "starting_structure": "a calculated one from the Materials Project"}, "ground_state": {"method": "r²SCAN", "program": "dft", "energy_above_hull_meV_per_atom": 30, "magnetic_order": "none"}, "notes_on_the_results": {"notes": ["Where the gap without exact exchange is narrow or closed, as it is here, HSE06's electronic permittivity can be far off.", "The remaining notes are on the crystal's structure and ground state.", "The crystal lies 30 meV per atom above another structure of this formula, a measured one (COD 1010282) in space group I4/mmm."]}, "run_times": {"this_property": ["HSE06 single point (9 atoms, 100 k-points): 11 s on 16 vCPUs (AMD EPYC).", "HSE06 DFPT permittivity and Born charges with their ground state (9 atoms, 100 k-points, 600-point k-mesh for the field's response in a reduced basis, 18-point k-mesh for the exact exchange in that response): 5.1 min on 16 vCPUs (AMD EPYC).", "Together these used 84 vCPU-minutes."]}}